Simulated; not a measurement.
{"formula": "V4CTe5", "space_group": "C2/m", "property": "one free layer's structure and bands, and the energy to peel it off the crystal", "method": {"name": "r²SCAN+rVV10", "program": "dft", "known_error": "Layers with moments or a Hubbard U are all but untested against measurement, and in our tests of r²SCAN+rVV10 on others its exfoliation energies lay within the wide scatter of measurements for three crystals and 35% under the one measurement for a fourth, and of gapless layers only graphene has been compared, whose work function it put 0.3 eV too low."}, "notes": ["The layer's values leave out spin–orbit coupling.", "The free layer keeps the order of spins that it has within the crystal, and no other was tried.", "r²SCAN can give a metal moments that the real one lacks, so the layer's may be false, and so may the bands that it has with them.", "The layer was relaxed with about 14 Å of vacuum between its images, keeping its symmetry, and wasn't tested for distortions or unstable vibrations. Its cell is converged to about 0.3% by its stress, with any steps made between relaxations in fixed cells.", "The space group and the ground state are the bulk crystal's, as are the sizes of the errors in the later notes, though their warnings about the method hold for the layer too.", "The remaining notes are on the crystal's structure and ground state.", "r²SCAN+rVV10 can give a metal moments that are too large, or that the real one lacks, and can choose the wrong order."], "caution": "Some of these results are doubtful; see the notes after them.", "values": {"exfoliation_energy_meV_per_Å2": 29.4, "exfoliation_energy_meV_per_atom": 75, "layer_band_gap_eV": 0.0, "layer_states_at_fermi_level_per_eV_per_atom": 0.41, "layer_work_function_eV": 4.46, "layer_magnetic_order": "antiferromagnetic", "layer_thickness_between_outermost_nuclei_Å": 5.34, "layer_strain_when_freed_percent": {"least": -0.4, "greatest": 0.2}, "layer_spacing_in_the_crystal_Å": 8.29, "shortest_contact_between_layers_Å": 3.68}, "structure": {"free_layer": {"layer_group_in_its_standard_setting": "pmmm", "cell": {"a": 3.439, "b": 14.838, "gamma": 90.0}, "columns": ["element", "x", "y", "height_Å", "moment_within_its_sphere_μB"], "atoms": [["V", 0.0, 0.0, -1.918, 0.0], ["V", 0.0, 0.5, -1.918, 0.0], ["V", 0.5, 0.0923, 0.0, 1.35], ["V", 0.5, 0.4077, 0.0, 1.35], ["V", 0.5, 0.5923, 0.0, -1.35], ["V", 0.5, 0.9077, 0.0, -1.35], ["V", 0.0, 0.0, 1.918, 0.0], ["V", 0.0, 0.5, 1.918, 0.0], ["C", 0.0, 0.0, 0.0, 0.0], ["C", 0.0, 0.5, 0.0, 0.0], ["Te", 0.5, 0.1251, -2.671, -0.05], ["Te", 0.5, 0.3749, -2.671, -0.05], ["Te", 0.5, 0.6251, -2.671, 0.05], ["Te", 0.5, 0.8749, -2.671, 0.05], ["Te", 0.0, 0.25, 0.0, -0.03], ["Te", 0.0, 0.75, 0.0, 0.03], ["Te", 0.5, 0.1251, 2.671, -0.05], ["Te", 0.5, 0.3749, 2.671, -0.05], ["Te", 0.5, 0.6251, 2.671, 0.05], ["Te", 0.5, 0.8749, 2.671, 0.05]], "relaxed_in": "r²SCAN+rVV10"}, "bulk_crystal": {"cell": {"a": 17.02, "b": 3.432, "c": 7.448, "beta": 102.99}, "sites": [["V", "4i", 0.1171, 0, 0.0607], ["V", "4i", 0.4992, 0, 0.1811], ["C", "2a", 0, 0, 0], ["Te", "2c", 0, 0, 0.5], ["Te", "4i", 0.3387, 0, 0.1681], ["Te", "4i", 0.342, 0, 0.6649]], "relaxed_in": "r²SCAN+rVV10", "starting_structure": "a calculated one from the Alexandria database"}}, "ground_state": {"method": "r²SCAN+rVV10", "program": "dft", "energy_above_hull_meV_per_atom": 183, "magnetic_order": "antiferromagnetic"}, "notes_on_the_results": {"notes": ["The cell given is the layer's magnetic one, with 2 times the area of its chemical cell.", "The shortest contact between the crystal's layers is V–Te, which may be partly a chemical bond, unlike those in the van der Waals crystals of our tests."]}, "run_times": {"this_property": ["r²SCAN+rVV10 single point, 8 runs (20 atoms, spin-polarised): from 35 s (64 k-points, cell with vacuum) to 2.5 min (512 k-points) on 16 vCPUs, summing to 15 min.", "r²SCAN+rVV10 relaxation in a fixed cell, 5 runs (20 atoms, 64 k-points, spin-polarised, cell with vacuum): from 44 s (5 steps) to 66 s (4 steps) on 16 vCPUs (AMD EPYC), summing to 4.2 min.", "r²SCAN+rVV10 single point with band energies (20 atoms, 64 k-points, bands at 72 k-points, spin-polarised, cell with vacuum): 87 s on 16 vCPUs (AMD EPYC).", "Together these used 5.4 vCPU-hours."]}}